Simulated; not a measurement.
{"formula": "Ge3N4", "space_group": "Fd-3m", "property": "point defect", "of": {"defect": "As on Ge's site", "site": ["Ge", "16d", 0.5, 0.5, 0.5]}, "method": {"name": "r²SCAN supercell at one k-point, searched from several starting structures in PBEsol, corrected for its size, and set against HSE06's band edges", "program": "VASP 6.6.1, with our DFT code for the band edges and the permittivity, and pydefect 0.10.1 for the correction", "known_error": "Twenty donors' levels were 0.15 eV from measured ones on average, but the seven deeper than 0.1 eV were 0.4 off and the worst 1.4; formation energies were 0.5 eV off for Schottky and Frenkel pairs, nearly all in halides, and a like calculation of neutral oxygen vacancies was 0.8 eV off."}, "notes": ["The remaining notes are on the crystal's structure and ground state.", "The gap in r²SCAN is typically 20 to 30% too narrow, by our tests."], "caution": "Some of these results are doubtful; see the notes after them.", "values": {"host_band_gap_eV": 3.44, "stable_charges": null, "transition_levels": [{"charges": "+1/0", "above_valence_band_eV": null, "below_conduction_band_eV": null}, {"charges": "0/-1", "above_valence_band_eV": null, "below_conduction_band_eV": null}], "formation_energy_with_fermi_level_at_valence_band_top_eV": {"+1": -0.37, "0": null, "-1": 6.08}, "formation_energy_with_fermi_level_in_mid_gap_eV": 1.35, "growth_for_these_energies": {"chemical_potentials_from_elements_at_0_K_eV": {"As": -0.12, "Ge": 0.0}, "in_equilibrium_with": ["elemental Ge", "solid GeAs from the Materials Project"]}, "unpaired_electrons": {"+1": 0, "0": 1, "-1": 0}}, "structure": {"origin_choice": 2, "cell": {"a": 8.215}, "sites": [["Ge", "8a", 0.125, 0.125, 0.125], ["Ge", "16d", 0.5, 0.5, 0.5], ["N", "32e", 0.2581, 0.2581, 0.2581]], "relaxed_in": "r²SCAN", "starting_structure": "a calculated one from the Materials Project"}, "ground_state": {"method": "r²SCAN", "program": "our DFT code", "energy_above_hull_meV_per_atom": 108, "magnetic_order": "none"}, "notes_on_the_results": {"notes": ["Charges from +1 to −1 were calculated, in a supercell of 84 atoms whose images lie 10.1 Å apart. There, at one mean-value k-point, away from Γ, VASP relaxed eight defect structures with PBEsol, and then, with r²SCAN, the best at each charge that the defect held. A relaxation stops, often at its first step in the second functional, once it is predicted to gain under 4 meV more in the first or 8 meV in the second, and that gain is counted. One that runs out of steps may have up to 50 meV left. The size correction (after Kumagai and Oba) uses a static permittivity of 14.8. Of two sites it is on the one that is lowest at a charge of +1, by 0.34 eV in PBEsol. Its other charges were started only there, and on another site its levels may differ.", "Aligned by the mean electrostatic potential, HSE06's valence-band top lies 0.55 eV below r²SCAN's, and its conduction-band bottom 0.21 eV above r²SCAN's, whose gap is 2.68 eV with the supercell's settings. Unless it is said below, a deep level stays put while those edges move, so its depth changes by that edge's shift.", "The charges' crossing (+1/−1) lies 3.22 eV above the valence-band top.", "At a charge of +1, it has 6 N at 1.95 Å, where Ge had 6 N at 1.99 Å. At a charge of −1, it has 6 N at 2.09 Å, where Ge had 6 N at 1.99 Å. At a charge of 0 the defect has the localised electron. 27% of its orbital is on one As, with 43% in all on six N nearby. The As's 6 bonds to N, of 1.95 Å, lengthen by 0.10 Å.", "By these energies the crystal can't form from N₂ at 1000 K and 1 bar (−1.03 eV for N), so the growth that needs the least of that gas is taken, whether or not it is the best.", "The following capture's numbers are only for information, and aren't settled, since the energy of one of its two charges isn't. At a charge of 0 the defect can capture a hole from the valence-band top, which frees 3.08 eV. The atoms then move, by 1.2 amu^½ Å in mass-weighted distance, and give 0.97 eV to phonons, so the emission peaks at 2.11 eV. Of that relaxation, 0.20 eV is the correction for the cell's size, mostly for the ions' polarisation beyond it. The motion and its forces are only those within the cell. By the forces that set off that motion, the phonons' mean energy is 80 meV, and so the Huang–Rhys factor is 12. That makes the band 0.66 eV wide at half its height in the cold, and 0.69 eV at 300 K. The two states' parabolas cross 1.2 eV up, which is the classical barrier to capture without light. Any error in HSE06's gap passes into these energies.", "At a charge of 0 the electron is loosely trapped. In our tests such ones came out up to 1.1 eV deeper than in HSE06, so that charge's energy and levels aren't settled.", "These numbers aren't settled, and are only for information. The charges that came out stable are +1, 0 and −1. With the Fermi level at the valence-band top, the formation energy came out at 2.71 eV at a charge of 0. A localised carrier's energy is from an orbital of the distorted cell without it, and moves with its band edge from r²SCAN to HSE06. Counted from the valence-band top, the runs put the level (+1/0) at 3.08 eV and the level (0/−1) at 3.36 eV.", "With the Fermi level less than 0.37 eV above the valence-band top its energy is below zero, so it would form until it had pushed the Fermi level back.", "Only the nearest neighbours are listed, so longer bonds may be left out. HSE06 often makes so wide a gap too narrow, by a few tenths of an eV or, in the widest, by over 2 eV, so levels may lie further from one edge or both than is given, and one just inside the true gap may be missed. The edges' error also passes into the formation energies of charged states, and of those with a shallow or localised carrier.", "The remaining notes are on the crystal's structure and ground state.", "The crystal lies 108 meV per atom above another structure of this formula, one from the Materials Project in space group P31c."]}, "run_times": {"this_property": ["Our DFT code, r²SCAN single point (14 atoms, 4×4×4 k-mesh): 5 s on 4 vCPUs (AMD EPYC).", "Our DFT code, HSE06 single point with band energies (14 atoms, 4×4×4 k-mesh, bands at 1 k-point): 16 s on 16 vCPUs (AMD EPYC).", "Our DFT code, r²SCAN single point with band energies (14 atoms, 5×5×5 k-mesh, bands at 4 k-points): 6 s on 4 vCPUs (AMD EPYC).", "Our DFT code, r²SCAN DFPT Γ-point phonons, permittivity and Born charges with their ground state (14 atoms, 5×5×5 k-mesh, further k-points of its own for the field's response): 42 s on 4 vCPUs (AMD EPYC 9R45).", "pydefect, finite-size charge corrections, 12 runs: 2 to 3 s each on 4 vCPUs (AMD EPYC), summing to 29 s.", "Its runs, timed or not, include those on the perfect crystal, and any on an element, but not those behind its hull of competing phases."]}}